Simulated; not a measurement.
{"formula": "MgB2", "space_group": "P6/mmm", "property": "the thermal expansion, the Grüneisen parameter, and the volume and bulk modulus when warm", "method": {"name": "quasi-harmonic phonons, starting from the crystal as relaxed in r²SCAN", "program": "The DFT code; the learned potential PET-OMAD; the learned potential PET-MAD; the learned potential PET-OMat", "settings": {"functional": "r2SCAN", "axes": false}, "run_in": "r²SCAN", "by_quantity": ["bulk modulus: r²SCAN, Reuss's bound at 300 K", "Grüneisen parameter: r²SCAN, quasi-harmonic to first order, at 300 K", "heat capacity: r²SCAN, quasi-harmonic to first order, at constant pressure, with the electrons' part, if any, at 300 K", "linear thermal expansion: r²SCAN, quasi-harmonic to first order, at 300 K; a mean over directions", "mean linear thermal expansion: r²SCAN, quasi-harmonic to first order; a mean over directions"], "in_general": "Phonons at a few wavevectors are calculated with the crystal pulled and pushed, after relaxing it in the chosen functional. Grüneisen's relation gives the expansion, at the volume of 0 K. Further anharmonicity and magnetic disorder are left out. For 50 simple crystals at 300 K, PBEsol and r²SCAN were typically 5–10% off measurement, and one time in ten a quarter off (Adachi, 2009; Corruccini and Gniewek, 1961; others). The DFT code gives the forces and stresses. Our own scripts take the compliance and the phonons by finite differences, and sum over the modes. Learned potentials, on structures that they relaxed, usually guide the choice of wavevectors and swelling.", "caveats": ["Learned potentials only chose its wavevectors and screened its stability.", "This first-order formula was chosen here over the full quasi-harmonic one because it matched measured expansions better, and this crystal may have been among those compared."]}, "values": {"mean_linear_thermal_expansion_at_300_K_by_r²SCAN_in_10⁻⁶/K": 8.8, "mean_linear_thermal_expansion_from_300_to_1000_K_by_r²SCAN_in_10⁻⁶/K": 11.5, "mean_Grüneisen_parameter_at_300_K_by_r²SCAN": 1.34, "thermal_pressure_coefficient_at_300_K_by_r²SCAN_in_MPa/K": 3.79, "Reuss_bulk_modulus_at_300_K_by_r²SCAN_in_GPa": "141.7 (and 148.8 at 0 K without vibrations)", "heat_capacity_at_constant_pressure_at_300_K_by_r²SCAN_in_J/(K·mol_of_atoms)": 16.7, "volume_at_300_K_with_vibrations_by_r²SCAN_in_Å³_per_atom": "9.7 (and 9.55 without them)", "mean_linear_thermal_expansion_at_300_K_in_the_full_quasi-harmonic_approximation_by_r²SCAN_in_10⁻⁶/K": 9.1, "share_of_the_positive_part_of_the_expansion_at_300_K_that_modes_with_a_negative_Grüneisen_parameter_cancel_by_r²SCAN_in_%": 0}, "structure": {"cell": {"a": 3.068, "c": 3.514}, "sites": [["Mg", "1a", 0, 0, 0], ["B", "2d", "1/3", "2/3", 0.5]], "relaxed_in": "r²SCAN", "starting_structure": "a measured one from the Crystallography Open Database"}, "notes_on_the_results": {"notes": ["Thermal expansion, quasi-harmonic to first order, in the DFT code with r²SCAN. The phonons are frozen waves at 8 special wavevectors, in supercells of up to 18 atoms, with the crystal pulled and pushed by up to 0.8%. As a check, a set that samples the zone more coarsely (2 special wavevectors, in supercells of up to 12 atoms) gives a mean coefficient of 8.5 × 10⁻⁶/K and a mean Grüneisen parameter of 1.30. Both sets were chosen by the learned potentials PET-OMAD and PET-MAD, which give 6.0 and 15.4 × 10⁻⁶/K for the mean coefficient, on structures that the potentials relaxed and DFT didn't.", "At 300 K the mean linear coefficient is 8.8 × 10⁻⁶/K. The mean coefficient is 2.1 at 100 K, 6.2 at 200 K, 10.3 at 400 K, 11.1 at 500 K, 12.0 at 700 K, 12.5 at 1000 K and 12.8 at 1300 K, and averages 11.5 from 300 to 1000 K. The modes and the stiffness are kept as at 0 K, so a real crystal's coefficient usually rises further when hot.", "At 300 K the coefficient is the mean Grüneisen parameter, 1.34, times the heat capacity, 2.84 J/(K cm³), over three times the bulk modulus, 143.3 GPa by Reuss's bound, all at the volume that zero-point motion gives at 0 K. The first two multiply to the thermal pressure coefficient, by which the pressure rises at fixed volume: 3.79 MPa/K. The full quasi-harmonic approximation, which lets the crystal soften as it swells and here, as a simplification, takes each frequency as a straight line in the strain, gives 9.1 × 10⁻⁶/K, which is no surer.", "The lowest third of the modes, at 260 cm⁻¹ on average and with 92% of their kinetic energy on Mg, have a Grüneisen parameter of 1.51, and add 4.4 × 10⁻⁶/K to the mean coefficient. For the middle third (470 cm⁻¹, 93% on B) those are 1.24 and 2.7, and for the highest (701 cm⁻¹, 99% on B) 1.18 and 1.7. In the coarser set of wavevectors the parameters differ from these by up to 0.09, and the frequencies by up to 2%. No mode at these wavevectors has a negative Grüneisen parameter.", "Zero-point motion changes the static crystal's volume by +1.26%, and warming to 300 K by a further +0.38%, which makes 9.70 Å³ per atom. That takes the bulk modulus from the static crystal's 148.8 GPa to 141.7. The heat capacity at 300 K is 16.5 J/(K·mol of atoms) at constant volume, and 16.7 at constant pressure. Of each, 0.2 is the electrons'.", "The calculated modes' frequencies follow, in cm⁻¹ at the volume of 0 K, with each one's Grüneisen parameter under an even pressure in brackets. At q = (1/6, 0, 0), which stands for 7.4% of the zone: 111 (1.82), 159 (1.01), 223 (1.24), 367 (1.44), 382 (2.15), 414 (1.31), 552 (2.37), 582 (2.33), 691 (0.65). At q = (1/6, 0, 1/3), which stands for 14.8% of the zone: 213 (1.58), 223 (1.10), 278 (1.92), 334 (1.33), 385 (1.35), 419 (1.57), 558 (2.31), 577 (1.91), 665 (0.66). At M, which stands for 3.7% of the zone: 256 (1.55), 258 (2.33), 332 (1.21), 428 (1.06), 473 (0.69), 489 (0.74), 706 (1.62), 714 (1.28), 767 (0.83). At q = (1/2, 0, 1/3), which stands for 7.4% of the zone: 259 (1.55), 265 (2.14), 318 (0.75), 475 (0.69), 481 (1.11), 537 (0.70), 708 (1.58), 744 (1.32), 769 (0.86). At q = (1/6, 1/6, 0), which stands for 7.4% of the zone: 193 (1.81), 227 (1.37), 294 (1.29), 372 (1.96), 460 (1.02), 536 (1.11), 657 (0.65), 723 (1.61), 778 (1.19). At q = (1/6, 1/6, 1/3), which stands for 14.8% of the zone: 247 (1.56), 251 (1.19), 292 (1.61), 415 (1.55), 451 (0.95), 541 (1.16), 639 (0.55), 713 (1.62), 803 (1.19). At q = (1/3, 1/6, 0), which stands for 14.8% of the zone: 255 (2.24), 263 (1.44), 319 (1.26), 401 (1.23), 542 (0.79), 557 (0.69), 674 (1.10), 739 (1.55), 788 (0.97). At q = (1/3, 1/6, 1/3), which stands for 29.6% of the zone: 265 (2.07), 271 (1.46), 309 (0.88), 458 (1.18), 540 (0.78), 559 (0.64), 681 (1.10), 717 (1.56), 793 (1.01). Here q is in the reciprocal axes of the conventional cell.", "In DFT the crystal is stable at the wavevectors that were calculated, near the volume that zero-point motion gives it, and hasn't been tested elsewhere. The electrons are smeared by 0.25 eV, which can hide an instability that comes from states near the Fermi level. The crystal is stable throughout the zone in the learned potentials PET-OMAD, PET-MAD and PET-OMat, on structures that the potentials relaxed and DFT didn't. Left out are defects, melting and other changes of phase, and any anharmonicity beyond the modes' shift with strain."]}, "run_times": {"this_calculation": ["The learned potential PET-OMAD, relaxation, and quasi-harmonic phonons in supercells (3-atom unit cell): 30 s on 4 vCPUs (AMD EPYC).", "The learned potential PET-MAD, relaxation, and quasi-harmonic phonons in supercells (3-atom unit cell): 43 s on 4 vCPUs (AMD EPYC).", "The learned potential PET-OMat, relaxation, and quasi-harmonic phonons in supercells (3-atom unit cell): 28 s on 4 vCPUs (AMD EPYC).", "r²SCAN single point, 12 runs: from 3 s (3 atoms, 5,776 k-points) to 13 s (6 atoms, 448 k-points) on 4 vCPUs (Intel Xeon), summing to 95 s.", "r²SCAN single point, 52 runs: from 5 s (12 atoms, 252 k-points) to 23 s (12 atoms, 270 k-points) on 16 vCPUs, summing to 9.4 min.", "Together these used 2.7 vCPU-hours."]}}